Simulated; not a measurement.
{"formula": "TaH6C2O2Br3", "space_group": "P-1", "property": "orbital make-up of the electronic states", "method": {"name": "r²SCAN+rVV10, with Löwdin's projections of the states", "program": "our DFT code", "known_error": "In our tests on 61 crystals, our DFT code and VASP agreed within 0.05 eV on a centre and 1 point on a share nine times in ten, but another choice of orbitals often changes a share by 10 to 60% of itself, and typically moves a centre by 0.1 eV, or by 0.3 for an early metal's d and 0.7 for a metal's p."}, "notes": ["Our DFT code projects the states on free atoms' orbitals, made orthogonal by Löwdin's method, and our own script averages over energy, so counts and shares are approximate.", "A shell's centre is the mean energy of the middle 80% of its filled states, over all its element's atoms, and its marks are the means around their 10% and 90% points. Its count includes its share of the bonds, so a formally empty shell has one too.", "Energies are from the valence-band top, and states are counted down to −12 eV. A shell may have gaps between its marks, so its centre is a mean and needn't be a level. Weight in a distant band can pull a mark far out, and the centre too.", "The shares of the highest filled and the lowest empty state are means over any states that are degenerate with them. Those within 0.3 eV can differ, since a flatter band nearby can outweigh that state.", "The rest of the states lies in shells that aren't named, such as most elements' outer s, or in no orbital, as between the atoms. Most metals' empty p shells aren't projected on, so their neighbours' counts and shares take in part of that weight.", "These states are calculated without spin–orbit coupling, which would split Br 4p and Ta 5d.", "The remaining notes are on the crystal's structure and ground state.", "In a crystal of molecules, the gap in r²SCAN+rVV10 was typically 35 to 45% narrower than by G₀W₀ in our tests."], "caution": "Some of these results are doubtful; see the notes after them.", "structure": {"cell": {"a": 6.41, "b": 7.229, "c": 9.241, "alpha": 76.2, "beta": 81.09, "gamma": 78.13}, "sites": [["Ta", "2i", 0.0146, 0.0634, 0.3061], ["H", "2i", 0.1549, 0.4898, 0.0791], ["H", "2i", 0.2182, 0.3526, 0.446], ["H", "2i", 0.3261, 0.3351, 0.9667], ["H", "2i", 0.4251, 0.1761, 0.378], ["H", "2i", 0.3791, 0.1774, 0.5731], ["H", "2i", 0.4178, 0.3761, 0.1278], ["C", "2i", 0.2785, 0.3603, 0.08], ["C", "2i", 0.3043, 0.2038, 0.4706], ["O", "2i", 0.152, 0.0739, 0.4904], ["O", "2i", 0.1935, 0.2002, 0.169], ["Br", "2i", 0.2448, 0.9913, 0.8482], ["Br", "2i", 0.2198, 0.6116, 0.6755], ["Br", "2i", 0.2458, 0.7472, 0.2814]], "relaxed_in": "r²SCAN+rVV10", "starting_structure": "a measured one from the Crystallography Open Database"}, "values": {"filled_shells": {"Ta 5d": {"electrons_per_atom": 2.7, "centre_eV": -3.47, "lower_mark_eV": -7.0, "upper_mark_eV": -1.7}, "H 1s": {"electrons_per_atom": 0.7, "centre_eV": -5.54, "lower_mark_eV": -11.6, "upper_mark_eV": -2.0}, "C 2p": {"electrons_per_atom": 3.0, "centre_eV": -5.0, "lower_mark_eV": -6.7, "upper_mark_eV": -2.1}, "O 2p": {"electrons_per_atom": 4.7, "centre_eV": -4.46, "lower_mark_eV": -8.0, "upper_mark_eV": -1.3}, "Br 4p": {"electrons_per_atom": 5.3, "centre_eV": -1.32, "lower_mark_eV": -3.1, "upper_mark_eV": -0.2}}, "shares_within_0.3_eV_of_the_valence_band_top_percent": {"Br 4p": 93, "O 2p": 3, "Ta 5d": 1, "C 2p": 1, "H 1s": 1, "the rest": 1}, "shares_within_0.3_eV_of_the_conduction_band_bottom_percent": {"Ta 5d": 71, "Br 4p": 21, "O 2p": 4, "H 1s": 1, "the rest": 3}, "shares_of_the_highest_filled_state_percent": {"Br 4p": 90, "O 2p": 6, "Ta 5d": 3, "H 1s": 1, "the rest": 1}, "shares_of_the_lowest_empty_state_percent": {"Ta 5d": 70, "Br 4p": 20, "O 2p": 6, "H 1s": 1, "the rest": 3}}, "ground_state": {"method": "r²SCAN+rVV10", "program": "our DFT code", "energy_above_hull_meV_per_atom": 109, "magnetic_order": "none"}, "notes_on_the_results": {"notes": ["What a shell has below the lowest energy that is counted, as in the 2s bands of N, O and F, is left out, so its count can be short. That limit may run through a band here, so the marks and centres of H 1s may depend on it."]}, "run_times": {"this_property": ["Our DFT code, r²SCAN+rVV10 single point with density of states (28 atoms, 48 k-points, 504-point k-mesh for the density of states): 74 s on 16 vCPUs (Intel Xeon)."]}}